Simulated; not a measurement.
{"formula": "C12H10CdN2O8", "space_group": "P2/c", "property": "point defect", "of": {"defect": "Cl on O's site", "site": ["O", "4g", 0.0405, 0.1951, 0.6095]}, "method": {"name": "r²SCAN+rVV10 supercell at one k-point, searched from several starting structures in PBEsol, relaxed in VASP, given its energies by single points in our DFT code, corrected for its size, and set against HSE06's band edges", "program": "VASP 6.6.1 for the supercells' structures, with our DFT code for their energies, our DFT code for the band edges and the permittivity, and pydefect 0.10.1 for the correction", "known_error": "Twenty donors' levels were 0.15 eV from measured ones on average, but the seven deeper than 0.1 eV were 0.4 off and the worst 1.4; formation energies were 0.5 eV off for Schottky and Frenkel pairs, nearly all in halides, and a like calculation of neutral oxygen vacancies was 0.8 eV off. All those tests but the oxygen vacancies' had VASP's energies for the supercells, and not our DFT code's. The cells weren't relaxed again in our DFT code, which would usually change the energies only slightly."}, "notes": ["Charges from +1 to −1 were calculated, in a supercell of 132 atoms whose images lie 11.0 Å apart. There, at one mean-value k-point, away from Γ, VASP relaxed twelve defect structures with PBEsol, and then, with r²SCAN+rVV10, the best at each charge that the defect held. A relaxation stops, often at its first step in the second functional, once it is predicted to gain under 4 meV more in the first or 8 meV in the second, and that gain is counted. One that runs out of steps may have up to 50 meV left. The size correction (after Kumagai and Oba) uses a static permittivity of 4.0 to 4.6 by axis. Of three sites it is on the one that is lowest at a charge of +1, by 0.55 and 1.40 eV in PBEsol. Its other charges were started only there, and on another site its levels may differ. Of the four sites that O has, only three were calculated.", "The remaining notes are on the crystal's structure and ground state.", "The gap in r²SCAN+rVV10 is typically 20 to 30% too narrow, by our tests."], "caution": "Some of these results are doubtful; see the notes after them.", "structure": {"cell": {"a": 8.299, "b": 7.274, "c": 10.585, "beta": 93.49}, "sites": [["N", "4g", 0.3508, 0.131, 0.1302], ["H", "4g", 0.0816, 0.2535, 0.5337], ["H", "4g", 0.1197, 0.1005, 0.6403], ["H", "4g", 0.2014, 0.071, 0.9725], ["H", "4g", 0.3559, 0.3565, 0.5916], ["H", "4g", 0.3853, 0.2082, 0.8222], ["Cd", "2e", 0, 0.5786, 0.25], ["C", "4g", 0.2555, 0.3874, 0.3465], ["C", "4g", 0.3155, 0.1327, 0.0033], ["C", "4g", 0.4042, 0.2921, 0.3996], ["C", "4g", 0.4191, 0.2116, 0.9226], ["C", "4g", 0.4377, 0.2908, 0.5297], ["C", "4g", 0.488, 0.2137, 0.1806], ["O", "4g", 0.0405, 0.1951, 0.6095], ["O", "4g", 0.1315, 0.388, 0.41], ["O", "4g", 0.253, 0.0512, 0.2042], ["O", "4g", 0.2604, 0.4717, 0.2428]], "relaxed_in": "r²SCAN+rVV10", "starting_structure": "a measured one from the Crystallography Open Database"}, "values": {"host_band_gap_eV": 3.53, "stable_charges": [1, 0], "further_charges_may_be_stable": true, "transition_levels": [{"charges": "+1/0", "above_valence_band_eV": null, "below_conduction_band_eV": null}], "formation_energy_with_fermi_level_at_valence_band_top_eV": {"+1": -0.59, "0": null}, "formation_energy_with_fermi_level_in_mid_gap_eV": 1.17, "growth_for_these_energies": {"chemical_potentials_from_elements_at_0_K_eV": {"Cl": -2.1, "O": -2.37}, "in_equilibrium_with": ["the phases into which the crystal would decompose, in its place", "elemental C", "solid (NH₄)₄(CO₃)(HCO₃)₂·H₂O from the Materials Project", "solid H₂O from the Materials Project", "solid NH₄Cl from the Materials Project", "solid NH₄HCO₃ from the Materials Project"]}}, "ground_state": {"method": "r²SCAN+rVV10", "program": "our DFT code", "energy_above_hull_meV_per_atom": 294, "magnetic_order": "none"}, "notes_on_the_results": {"notes": ["Aligned by the mean electrostatic potential, HSE06's valence-band top lies 0.46 eV below r²SCAN+rVV10's, and its conduction-band bottom 0.39 eV above r²SCAN+rVV10's, whose gap is 2.68 eV with the supercell's settings. Unless it is said below, a deep level stays put while those edges move, so its depth changes by that edge's shift.", "The formation energies and levels are from single points in our DFT code with r²SCAN+rVV10, at the same k-point, on the structures that VASP relaxed: the perfect cell's and the defect's at a charge of +1. The elements' energies are our DFT code's too, as the chemical potentials are. The structures, the spins, the orbitals that decide which states count and the band masses are VASP's. So are r²SCAN's own gap and band edges above.", "The level (+1/0) isn't settled: at a charge of 0, no state was found that holds its electron, but with a calculated band mass of 3.2 free-electron masses that would be bound too tightly for a hydrogen-like model. It isn't known whether the defect can turn negative.", "At a charge of +1, it has 2 H at 1.84 Å, where O had 2 H at 0.99 Å, and 2 H atoms have moved 0.9 Å away from the defect's site.", "By these energies the crystal can't form from H₂, N₂ and O₂ at 1000 K and 1 bar (−0.71 eV for H, −1.03 eV for N and −1.10 eV for O), so, of the growths that its competing phases allow, the one that needs the least of those gases is taken, whether or not it is the best. These energies put the crystal 294 meV per atom above its competing phases of other formulas, so it is taken as level with them, which narrows the chemical potentials' range or fixes them.", "At a charge of −1 the extra electrons spread widely from each of the search's usual starting structures that settled in PBEsol, whose conduction band lies too low. So four distorted starting structures were relaxed again at a k-point where that band lies 0.08 eV higher. None gave a settled structure with those electrons localised in the gap. A DX centre isn't ruled out.", "These further numbers aren't settled. With a calculated band mass of 3.2 free-electron masses, a hydrogen-like model would bind the electron at a charge of 0 by roughly 2.4 eV, though it doesn't hold for so tight an orbit.", "These numbers aren't settled, and are only for information. With the Fermi level at the valence-band top, the formation energy came out at 2.69 eV or less at a charge of 0. A bound isn't a run's energy, but that of the next charge with a weakly bound carrier added.", "With the Fermi level less than 0.59 eV above the valence-band top its energy is below zero, so it would form until it had pushed the Fermi level back. No growth is in equilibrium with so unstable a crystal. Its own atoms' chemical potentials are on average 0.29 eV higher than those that are used, and one element's may be many times that, which would shift the formation energies, but not the levels. The supercell's shape and volume were held, and the strain around this Cl reaches its images, so the formation energies may be too high or too low.", "Only the nearest neighbours are listed, so longer bonds may be left out. HSE06 often makes so wide a gap too narrow, by a few tenths of an eV or, in the widest, by over 2 eV, so levels may lie further from one edge or both than is given, and one just inside the true gap may be missed. The edges' error also passes into the formation energies of charged states, and of those with a shallow or localised carrier.", "The remaining notes are on the crystal's structure and ground state.", "Its volume ends 6% smaller than in the measured structure from which it began. The calculation leaves out thermal and zero-point expansion."]}, "run_times": {"this_property": ["Our DFT code, r²SCAN single point, 2 runs (66 atoms): 14 s (18 k-points) and 15 s (75 k-points) on 16 vCPUs (AMD EPYC).", "Our DFT code, r²SCAN single point with band energies, 4 runs (66 atoms): from 11 s (18 k-points, bands at 10 k-points) to 20 s (18 k-points, bands at 46 k-points) on 16 vCPUs, summing to 62 s.", "Our DFT code, HSE06 single point with band energies (66 atoms, 18 k-points, bands at 3 k-points): 5.5 min on 32 vCPUs (Intel Xeon).", "Our DFT code, r²SCAN DFPT Γ-point phonons, permittivity and Born charges with their ground state (66 atoms, 24 k-points, further k-points of its own for the field's response): 4.6 min on 16 vCPUs (Intel Xeon).", "pydefect, finite-size charge corrections, 11 runs: 2 to 4 s each on 4 vCPUs, summing to 31 s.", "Our DFT code, r²SCAN+rVV10 single point, 2 runs (132 atoms, 1 k-point): 29 s and 74 s (charged cell) on 4 vCPUs (Intel Xeon).", "Our DFT code, r²SCAN+rVV10 single point with band energies (66 atoms, 36 k-points, bands at 4 k-points): 1.9 min on 4 vCPUs (Intel Xeon).", "Its runs, timed or not, include those on the perfect crystal, and any on an element, but not those behind its hull of competing phases."]}}